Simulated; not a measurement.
{"formula": "InNbO4", "space_group": "P2/c", "property": "relaxed structure and ground state", "method": {"name": "BEEF-vdW", "program": "VASP 6.6.1", "in_general": "The crystal is relaxed with density functional theory in VASP, a plane-wave PAW code, using BEEF-vdW, a nonlocal van der Waals functional that was trained on molecules, solids and surfaces, with spin. DFT starts from a learned potential's guess (PET-MAD or PET-OMat) where that lies near the starting structure, and from the starting structure too where the guess goes far. A few collinear magnetic orders are tried wherever a moment survives, and the relaxation keeps the starting symmetry unless such an order lowers it. All this is at 0 K, for perfectly ordered crystals, without zero-point energy, spin–orbit coupling or a Hubbard U. VASP gives the energies, forces and stresses, and our own optimiser moves the atoms and the cell, with the stress corrected for the finite cutoff."}, "values": {"volume_Å3_per_atom": 12.56, "density_g_per_cm3": 5.99, "formation_energy_eV_per_atom": -2.238, "band_gap_eV": 3.14, "least_direct_gap_eV": 3.26, "magnetic_order": "none"}, "structure": {"cell": {"a": 4.907, "b": 5.895, "c": 5.213, "beta": 91.01}, "sites": [["In", "2e", 0, 0.1821, 0.25], ["Nb", "2f", 0.5, 0.6779, 0.25], ["O", "4g", 0.2419, 0.1211, 0.5997], ["O", "4g", 0.2865, 0.3967, 0.0606]], "relaxed_in": "BEEF-vdW", "starting_structure": "a measured one from the Crystallography Open Database", "before_relaxation": {"space_group": "P2/c", "cell": {"a": 4.835, "b": 5.771, "c": 5.144, "beta": 91.13}, "sites": [["In", "2e", 0, 0.1825, 0.25], ["Nb", "2f", 0.5, 0.6779, 0.25], ["O", "4g", 0.24, 0.118, 0.599], ["O", "4g", 0.283, 0.398, 0.062]]}}, "measured": ["Measured at an unlisted temperature: a = 4.835 Å, b = 5.771 Å, c = 5.144 Å and β = 91.13° (Brixner and Chen, Materials Research Bulletin 15, 607, 1980; COD 1524100). The relaxed volume is 5.1% larger. In the measured cell, the relaxed fractional coordinates put every atom within 0.02 Å of its measured place."], "notes_on_the_results": {"notes": ["Relaxed InNbO₄: space group P2/c, 12 atoms in the primitive cell, 12.56 Å³ per atom, 5.99 g/cm³", "Neighbours: In has 6 O (2 at 2.14, 2 at 2.19 and 2 at 2.29 Å) [InO₆ octahedron, angles 77 to 108°]. Nb has 6 O (2 at 1.89, 2 at 1.99 and 2 at 2.19 Å) [NbO₆ octahedron, uneven bonds, angles 74 to 103°]. O1 has 1 Nb at 1.89 Å and 2 In at 2.19 and 2.29 Å. O2 has 2 Nb at 1.99 and 2.19 Å and 1 In at 2.14 Å. The shortest Nb–Nb distance is 3.35 Å, In–In 3.38 Å and In–Nb 3.64 Å.", "Formation energy: −2.238 eV per atom, from tetragonal In (space group I4/mmm), bcc Nb (space group Im-3m) and O₂ molecules.", "Magnetism: no moments survive from a start with parallel spins.", "Band gap (BEEF-vdW): 3.14 eV, indirect, from a point near k = (0.32, 0, −0.26) to a point near k = (0.15, 0, 0.49). The least direct gap is 3.26 eV, at the zone-boundary point k = (0, 0.5, 0). Here k is in the reciprocal axes of the conventional cell."]}, "run_times": {"this_calculation": ["VASP, BEEF-vdW single point, 2 runs (12 atoms): 69 s (36 k-points, spin-polarised, light settings) and 2.6 min (150 k-points) on 16 vCPUs.", "The learned potential PET-OMat, finite-difference Hessian to precondition DFT's relaxation (12 atoms): 10 s on 4 vCPUs (AMD EPYC).", "VASP, BEEF-vdW relaxation (12 atoms, 36 k-points, 4 steps): 2.8 min on 16 vCPUs (AMD EPYC).", "VASP, BEEF-vdW single point with band energies (12 atoms, 60 k-points, bands at 252 k-points): 5.3 min on 16 vCPUs (Intel Xeon).", "Together these used 3.2 vCPU-hours."]}}